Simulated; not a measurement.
{"formula": "CuNbO3", "space_group": "P2_1/c", "property": "Seebeck coefficient against doping and temperature", "of": {"carriers": "electrons"}, "method": {"name": "Boltzmann equation at a constant relaxation time, on HSE06's bands with spin–orbit coupling, as our own script fitted them to its levels and r²SCAN's", "program": "The DFT code and BoltzTraP2 26.3.1", "known_error": "In our tests on 16 doped crystals with gaps under 1 eV in r²SCAN, it missed 66 measured coefficients by 20 μV/K in the median, and nine in ten by under 70."}, "notes": ["BoltzTraP2 interpolated the bands from 275 k-points that symmetry leaves distinct, and misses further points near the edges by about 1 meV.", "Each mass is that of one parabolic band with as many electrons and the same conductivity or Seebeck coefficient.", "The values without an axis are for grains of all orientations side by side. In so low a symmetry the axes are the conductivity's principal ones, which are found anew at each doping and temperature.", "While one sign of carrier conducts, the coefficient depends on how the relaxation time changes with energy, and not on its length. The second set of values has scattering in proportion to the density of states, which in doped crystals missed measurements by more, nearly always falling short, and sometimes had the wrong sign.", "Doping only moves the Fermi level in the static crystal's bands, which is crude at 10²¹ per cm³. Phonon drag and polarons are left out, and whether the crystal can be so doped or so heated isn't calculated.", "The remaining notes are on the crystal's structure and ground state.", "A real form can lie above another if it is made at high pressure or temperature. DFT can also misrank two forms, as r²SCAN puts rutile above anatase, and hcp Co above bcc.", "r²SCAN binds monovalent Cu in oxides too weakly against divalent Cu and the metal, by about 0.1 eV for each Cu atom in our test against measurement. So it makes Cu₂O unstable against CuO and Cu, though the real one is stable.", "r²SCAN puts Cu's and Ag's filled d levels too high, so such a compound's gap is typically 0.8 to 1.5 eV too narrow, and can close."], "caution": "Some of these results are doubtful; see the notes after them.", "structure": {"cell": {"a": 5.65, "b": 5.115, "c": 7.685, "beta": 95.35}, "sites": [["Cu", "4e", 0.2403, 0.2303, 0.0025], ["Nb", "4e", 0.2584, 0.732, 0.2815], ["O", "4e", 0.0527, 0.0646, 0.8079], ["O", "4e", 0.247, 0.6215, 0.0056], ["O", "4e", 0.437, 0.0549, 0.1917]], "relaxed_in": "r²SCAN", "starting_structure": "a measured one from the Crystallography Open Database"}, "values": {"net_doping_per_cm3": [1e+18, 1e+19, 1e+20, 1e+21], "seebeck_coefficient_microvolt_per_K": {"300 K": [-544, -347, -167, -78], "600 K": [-668, -471, -282, -135], "900 K": [-742, -544, -350, -176]}, "seebeck_coefficient_with_scattering_by_density_of_states_microvolt_per_K": {"300 K": [-489, -293, -115, -24], "600 K": [-577, -380, -189, -58], "900 K": [-642, -444, -251, -98]}, "seebeck_coefficient_by_axis_microvolt_per_K": {"best conducting": {"300 K": [-543, -346, -164, -75], "600 K": [-660, -463, -274, -133], "900 K": [-737, -539, -345, -175]}, "second": {"300 K": [-541, -344, -164, -68], "600 K": [-656, -459, -269, -123], "900 K": [-728, -530, -335, -164]}, "third": {"300 K": [-556, -360, -190, -102], "600 K": [-721, -524, -334, -158], "900 K": [-782, -584, -386, -194]}}, "conductivity_over_relaxation_time_1e18_per_ohm_m_s": {"300 K": [0.024, 0.25, 2.5, 25], "600 K": [0.025, 0.25, 2.5, 24], "900 K": [0.024, 0.24, 2.3, 22]}, "conductivity_over_relaxation_time_by_axis_1e18_per_ohm_m_s": {"best conducting": {"300 K": [0.034, 0.35, 3.5, 32], "600 K": [0.033, 0.33, 3.3, 30], "900 K": [0.031, 0.31, 3.1, 29]}, "second": {"300 K": [0.031, 0.31, 3.1, 27], "600 K": [0.029, 0.29, 2.9, 25], "900 K": [0.026, 0.26, 2.6, 23]}, "third": {"300 K": [0.0084, 0.084, 0.87, 15], "600 K": [0.011, 0.11, 1.2, 15], "900 K": [0.014, 0.14, 1.4, 15]}}, "undoped_seebeck_coefficient_microvolt_per_K": {"900 K": -740}, "undoped_seebeck_coefficient_with_scattering_by_density_of_states_microvolt_per_K": {"900 K": -980}, "undoped_seebeck_coefficient_by_axis_microvolt_per_K": {"best conducting": {"900 K": -521}, "second": {"900 K": -908}, "third": {"900 K": -869}}, "undoped_conductivity_over_relaxation_time_1e18_per_ohm_m_s": {"900 K": 0.00021}, "undoped_conductivity_over_relaxation_time_by_axis_1e18_per_ohm_m_s": {"best conducting": {"900 K": 0.00027}, "second": {"900 K": 0.00026}, "third": {"900 K": 0.00012}}, "undoped_carriers_of_each_sign_per_cm3": {"900 K": 7600000000000000.0}, "fermi_level_above_the_conduction_band_bottom_eV": {"300 K": [-0.1, -0.03, 0.04, 0.2], "600 K": [-0.25, -0.13, 0.0, 0.18], "900 K": [-0.44, -0.26, -0.08, 0.14]}, "conductivity_mass_in_electron_masses": {"300 K": [1.2, 1.1, 1.1, 1.1], "600 K": [1.1, 1.1, 1.1, 1.2], "900 K": [1.2, 1.2, 1.2, 1.3]}, "seebeck_mass_in_electron_masses": {"300 K": [1.5, 1.5, 1.5, 2.7], "600 K": [1.9, 1.9, 2.0, 2.6], "900 K": [2.3, 2.3, 2.3, 2.6]}, "highest_power_factor_over_relaxation_time_1e10_W_per_m_K2_s": {"300 K": 15, "600 K": 43, "900 K": 69}, "doping_at_that_power_factor_per_cm3": {"300 K": 1e+21, "600 K": 1e+21, "900 K": 1e+21}, "seebeck_coefficient_at_that_power_factor_microvolt_per_K": {"300 K": -78, "600 K": -135, "900 K": -176}, "with_a_coefficient_of_at_least_100_microvolt_per_K": {"highest_power_factor_over_relaxation_time_1e10_W_per_m_K2_s": {"300 K": 11}, "doping_at_that_power_factor_per_cm3": {"300 K": 4e+20}, "seebeck_coefficient_at_that_power_factor_microvolt_per_K": {"300 K": -101}}, "gap_of_these_bands_eV": 1.8}, "ground_state": {"method": "r²SCAN", "program": "dft", "energy_above_hull_meV_per_atom": 73, "magnetic_order": "none"}, "notes_on_the_results": {"notes": ["The bands are r²SCAN's, corrected by a fit to HSE06's own levels at 38 k-points. Near the edges the fit misses a point that is left out of it by about 6 meV, on average.", "The bands have a gap of 1.80 eV, against a gap of 0.81 eV in r²SCAN with spin–orbit coupling.", "Within 0.3 eV of their bottom, the conduction bands have minima at Γ (one valley) and at the zone-boundary point k = (0.5, 0.5, 0) (one valley, shared by 2 bands, 0.14 eV higher). Here k is in the reciprocal axes of the conventional cell. Valleys with a barrier of under 15 meV between them count as one.", "The undoped values hang on the gap, and the coefficient above all on the assumption that electrons and holes have the same relaxation time. At 900 K they hold only for a perfect crystal, since a real one's defects can outnumber so few carriers. At 900 K the coefficient can be tens of μV/K off, since the sums count no state over 18 kT from the Fermi level. At 300 and 600 K the gap is too wide for the sums to give them.", "The highest power factor is sought among the dopings of 10¹⁷ to 10²¹ per cm³ that give the coefficient the carriers' own sign, and leave the Fermi level within 0.5 eV of the gap. At 300, 600 and 900 K it is still rising at one of those limits. At 300 K its coefficient is under 100 μV/K in size, so the carriers' own conduction of heat would leave a poor thermoelectric.", "The remaining notes are on the crystal's structure and ground state.", "The crystal's relaxation began in space group Pc with 20 atoms in the primitive cell, and ended within 0.03 Å of the higher symmetry of space group P2_1/c.", "Another structure of this formula, a measured one (COD 1530352) in space group C2/m, lies 41 meV per atom below the crystal."]}, "run_times": {"this_property": ["r²SCAN+SOC single point with band energies, 9 runs (20 atoms, 80 k-points): from 33 s (bands at 7 k-points) to 75 s (bands at 58 k-points) on 16 vCPUs (AMD EPYC), summing to 8.1 min.", "Gaussian-process model of a hybrid's correction to the bands, 3 runs: 2 to 3 s each on 4 vCPUs (Intel Xeon), summing to 7 s.", "HSE06+SOC single point with band energies, 4 runs (20 atoms, 18 k-points, light settings): from 2.2 min (bands at 6 k-points) to 2.5 min (bands at 9 k-points) on 32 vCPUs (AMD EPYC), summing to 9.2 min.", "BoltzTraP2, band interpolation and Boltzmann transport (20 atoms, 21 bands, 275 irreducible k-points): 7 s on 4 vCPUs (Intel Xeon).", "BoltzTraP2, band interpolation and search for valleys (20 atoms, 21 bands, 275 irreducible k-points): 3 s on 4 vCPUs (Intel Xeon).", "Together these used 7.1 vCPU-hours."]}}